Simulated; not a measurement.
{"formula": "LaB5O9", "space_group": "P2_1/c", "property": "infrared spectrum", "method": {"name": "r²SCAN, from the harmonic vibrations at Γ and the Born charges", "program": "dft", "known_error": "In our tests of r²SCAN on 200 measured infrared and Raman lines of 41 crystals, half of the frequencies were within 1.6% and nine in ten within 7%, soft ones worst, but no intensity was compared with a measurement."}, "notes": ["By symmetry, the optical modes are 45Ag + 45Bg, seen in Raman spectra alone; and 44Au + 43Bu, seen in infrared spectra alone.", "Only a few kinds of bond are examined in naming a mode's motion, so it may also stretch others.", "The lines are at their harmonic, transverse frequencies. Stability away from Γ wasn't calculated. Intensities are areas, averaged over directions and for a mole of the formula as it's written. A relative one has the largest as 100, and is null where symmetry forbids the line. Brackets give the direction of the field that is absorbed. Only the main shares of the kinetic energy are given.", "The remaining notes are on the crystal's structure and ground state.", "The gap in r²SCAN is typically 20 to 30% too narrow, by our tests."], "values": {"infrared_active_lines": 87, "strongest_line_cm-1": 963, "its_intensity_km_per_mol": 2011, "total_intensity_km_per_mol": 14601, "highest_polar_longitudinal_frequency_cm-1": 1488, "lines": [{"frequency_cm-1": 71, "symmetry": "Ag", "relative_intensity": null, "raman_active": true, "kinetic_energy": "La 51%, O 38%"}, {"frequency_cm-1": 88, "symmetry": "Ag", "relative_intensity": null, "raman_active": true, "kinetic_energy": "La 67%, O 24%"}, {"frequency_cm-1": 93, "symmetry": "Au (∥ b)", "relative_intensity": 0, "raman_active": false, "kinetic_energy": "La 53%, O 37%"}, {"frequency_cm-1": 101, "symmetry": "Ag", "relative_intensity": null, "raman_active": true, "kinetic_energy": "La 84%"}, {"frequency_cm-1": 104, "symmetry": "Bg", "relative_intensity": null, "raman_active": true, "kinetic_energy": "La 87%"}, {"frequency_cm-1": 110, "symmetry": "Bu (⊥ b)", "relative_intensity": 2, "raman_active": false, "kinetic_energy": "La 79%, O 17%"}, {"frequency_cm-1": 113, "symmetry": "Bg", "relative_intensity": null, "raman_active": true, "kinetic_energy": "La 54%, O 36%"}, {"frequency_cm-1": 122, "symmetry": "Au (∥ b)", "relative_intensity": 0, "raman_active": false, "kinetic_energy": "La 79%, O 16%"}, {"frequency_cm-1": 124, "symmetry": "Bg", "relative_intensity": null, "raman_active": true, "kinetic_energy": "O 76%, B 15%"}, {"frequency_cm-1": 130, "symmetry": "Bg", "relative_intensity": null, "raman_active": true, "kinetic_energy": "La 68%, O 27%"}, {"frequency_cm-1": 131, "symmetry": "Ag", "relative_intensity": null, "raman_active": true, "kinetic_energy": "La 46%, O 42%"}, {"frequency_cm-1": 137, "symmetry": "Bu (⊥ b)", "relative_intensity": 5, "raman_active": false, "kinetic_energy": "La 57%, O 33%"}, {"frequency_cm-1": 140, "symmetry": "Au (∥ b)", "relative_intensity": 5, "raman_active": false, "kinetic_energy": "O 57%, La 28%, B 15%"}, {"frequency_cm-1": 141, "symmetry": "Au (∥ b)", "relative_intensity": 1, "raman_active": false, "kinetic_energy": "O 54%, La 32%"}, {"frequency_cm-1": 147, "symmetry": "Ag", "relative_intensity": null, "raman_active": true, "kinetic_energy": "O 68%, B 17%, La 16%"}, {"frequency_cm-1": 149, "symmetry": "Bu (⊥ b)", "relative_intensity": 7, "raman_active": false, "kinetic_energy": "La 46%, O 43%"}, {"frequency_cm-1": 150, "symmetry": "Bu (⊥ b)", "relative_intensity": 0, "raman_active": false, "kinetic_energy": "O 76%, B 15%"}, {"frequency_cm-1": 153, "symmetry": "Bg", "relative_intensity": null, "raman_active": true, "kinetic_energy": "O 59%, La 24%, B 17%"}, {"frequency_cm-1": 161, "symmetry": "Ag", "relative_intensity": null, "raman_active": true, "kinetic_energy": "O 72%, B 16%"}, {"frequency_cm-1": 169, "symmetry": "Bg", "relative_intensity": null, "raman_active": true, "kinetic_energy": "O 80%"}, {"frequency_cm-1": 170, "symmetry": "Au (∥ b)", "relative_intensity": 2, "raman_active": false, "kinetic_energy": "O 71%"}, {"frequency_cm-1": 172, "symmetry": "Ag", "relative_intensity": null, "raman_active": true, "kinetic_energy": "O 78%, B 16%"}, {"frequency_cm-1": 179, "symmetry": "Bu (⊥ b)", "relative_intensity": 0, "raman_active": false, "kinetic_energy": "O 80%"}, {"frequency_cm-1": 187, "symmetry": "Au (∥ b)", "relative_intensity": 4, "raman_active": false, "kinetic_energy": "O 51%, La 41%"}, {"frequency_cm-1": 187, "symmetry": "Bg", "relative_intensity": null, "raman_active": true, "kinetic_energy": "O 84%"}, {"frequency_cm-1": 188, "symmetry": "Ag", "relative_intensity": null, "raman_active": true, "kinetic_energy": "O 84%"}, {"frequency_cm-1": 193, "symmetry": "Bu (⊥ b)", "relative_intensity": 2, "raman_active": false, "kinetic_energy": "O 82%"}, {"frequency_cm-1": 198, "symmetry": "Au (∥ b)", "relative_intensity": 0, "raman_active": false, "kinetic_energy": "O 90%"}, {"frequency_cm-1": 198, "symmetry": "Bg", "relative_intensity": null, "raman_active": true, "kinetic_energy": "O 58%, La 32%"}, {"frequency_cm-1": 211, "symmetry": "Bu (⊥ b)", "relative_intensity": 3, "raman_active": false, "kinetic_energy": "O 77%"}, {"frequency_cm-1": 216, "symmetry": "Ag", "relative_intensity": null, "raman_active": true, "kinetic_energy": "O 81%"}, {"frequency_cm-1": 218, "symmetry": "Au (∥ b)", "relative_intensity": 0, "raman_active": false, "kinetic_energy": "O 84%"}, {"frequency_cm-1": 224, "symmetry": "Bu (⊥ b)", "relative_intensity": 2, "raman_active": false, "kinetic_energy": "O 79%, B 18%"}, {"frequency_cm-1": 230, "symmetry": "Bg", "relative_intensity": null, "raman_active": true, "kinetic_energy": "O 80%, B 18%"}, {"frequency_cm-1": 230, "symmetry": "Au (∥ b)", "relative_intensity": 0, "raman_active": false, "kinetic_energy": "O 83%, B 16%"}, {"frequency_cm-1": 235, "symmetry": "Ag", "relative_intensity": null, "raman_active": true, "kinetic_energy": "O 86%"}, {"frequency_cm-1": 246, "symmetry": "Bu (⊥ b)", "relative_intensity": 3, "raman_active": false, "kinetic_energy": "O 88%"}, {"frequency_cm-1": 250, "symmetry": "Bg", "relative_intensity": null, "raman_active": true, "kinetic_energy": "O 83%"}, {"frequency_cm-1": 252, "symmetry": "Bg", "relative_intensity": null, "raman_active": true, "kinetic_energy": "O 93%"}, {"frequency_cm-1": 260, "symmetry": "Au (∥ b)", "relative_intensity": 0, "raman_active": false, "kinetic_energy": "O 88%"}, {"frequency_cm-1": 262, "symmetry": "Au (∥ b)", "relative_intensity": 0, "raman_active": false, "kinetic_energy": "O 92%"}, {"frequency_cm-1": 270, "symmetry": "Ag", "relative_intensity": null, "raman_active": true, "kinetic_energy": "O 88%"}, {"frequency_cm-1": 272, "symmetry": "Bu (⊥ b)", "relative_intensity": 0, "raman_active": false, "kinetic_energy": "O 92%"}, {"frequency_cm-1": 282, "symmetry": "Bg", "relative_intensity": null, "raman_active": true, "kinetic_energy": "O 78%, B 22%"}, {"frequency_cm-1": 292, "symmetry": "Ag", "relative_intensity": null, "raman_active": true, "kinetic_energy": "O 81%, B 18%"}, {"frequency_cm-1": 303, "symmetry": "Bu (⊥ b)", "relative_intensity": 0, "raman_active": false, "kinetic_energy": "O 91%"}, {"frequency_cm-1": 303, "symmetry": "Au (∥ b)", "relative_intensity": 0, "raman_active": false, "kinetic_energy": "O 88%"}, {"frequency_cm-1": 311, "symmetry": "Bg", "relative_intensity": null, "raman_active": true, "kinetic_energy": "O 89%"}, {"frequency_cm-1": 313, "symmetry": "Ag", "relative_intensity": null, "raman_active": true, "kinetic_energy": "O 92%"}, {"frequency_cm-1": 330, "symmetry": "Ag", "relative_intensity": null, "raman_active": true, "kinetic_energy": "O 77%, B 21%"}, {"frequency_cm-1": 345, "symmetry": "Bu (⊥ b)", "relative_intensity": 0, "raman_active": false, "kinetic_energy": "O 93%"}, {"frequency_cm-1": 347, "symmetry": "Au (∥ b)", "relative_intensity": 0, "raman_active": false, "kinetic_energy": "O 90%"}, {"frequency_cm-1": 355, "symmetry": "Bg", "relative_intensity": null, "raman_active": true, "kinetic_energy": "O 90%"}, {"frequency_cm-1": 357, "symmetry": "Ag", "relative_intensity": null, "raman_active": true, "kinetic_energy": "O 92%"}, {"frequency_cm-1": 373, "symmetry": "Au (∥ b)", "relative_intensity": 0, "raman_active": false, "kinetic_energy": "O 87%"}, {"frequency_cm-1": 385, "symmetry": "Bu (⊥ b)", "relative_intensity": 0, "raman_active": false, "kinetic_energy": "O 86%"}, {"frequency_cm-1": 387, "symmetry": "Bg", "relative_intensity": null, "raman_active": true, "kinetic_energy": "O 78%, B 21%"}, {"frequency_cm-1": 401, "symmetry": "Au (∥ b)", "relative_intensity": 1, "raman_active": false, "kinetic_energy": "O 87%"}, {"frequency_cm-1": 405, "symmetry": "Bu (⊥ b)", "relative_intensity": 4, "raman_active": false, "kinetic_energy": "O 88%"}, {"frequency_cm-1": 409, "symmetry": "Ag", "relative_intensity": null, "raman_active": true, "kinetic_energy": "O 86%"}, {"frequency_cm-1": 413, "symmetry": "Bg", "relative_intensity": null, "raman_active": true, "kinetic_energy": "O 83%, B 16%"}, {"frequency_cm-1": 432, "symmetry": "Ag", "relative_intensity": null, "raman_active": true, "kinetic_energy": "O 87%"}, {"frequency_cm-1": 433, "symmetry": "Bu (⊥ b)", "relative_intensity": 1, "raman_active": false, "kinetic_energy": "O 83%, B 17%"}, {"frequency_cm-1": 436, "symmetry": "Au (∥ b)", "relative_intensity": 0, "raman_active": false, "kinetic_energy": "O 86%"}, {"frequency_cm-1": 437, "symmetry": "Bg", "relative_intensity": null, "raman_active": true, "kinetic_energy": "O 85%"}, {"frequency_cm-1": 447, "symmetry": "Au (∥ b)", "relative_intensity": 0, "raman_active": false, "kinetic_energy": "O 78%, B 22%"}, {"frequency_cm-1": 450, "symmetry": "Bg", "relative_intensity": null, "raman_active": true, "kinetic_energy": "O 85%"}, {"frequency_cm-1": 457, "symmetry": "Ag", "relative_intensity": null, "raman_active": true, "kinetic_energy": "O 81%, B 19%"}, {"frequency_cm-1": 462, "symmetry": "Bu (⊥ b)", "relative_intensity": 0, "raman_active": false, "kinetic_energy": "O 77%, B 23%"}, {"frequency_cm-1": 471, "symmetry": "Bg", "relative_intensity": null, "raman_active": true, "kinetic_energy": "O 80%, B 20%"}, {"frequency_cm-1": 494, "symmetry": "Ag", "relative_intensity": null, "raman_active": true, "kinetic_energy": "O 86%"}, {"frequency_cm-1": 505, "symmetry": "Bu (⊥ b)", "relative_intensity": 0, "raman_active": false, "kinetic_energy": "O 74%, B 26%"}, {"frequency_cm-1": 514, "symmetry": "Bu (⊥ b)", "relative_intensity": 0, "raman_active": false, "kinetic_energy": "O 81%, B 19%"}, {"frequency_cm-1": 516, "symmetry": "Ag", "relative_intensity": null, "raman_active": true, "kinetic_energy": "O 79%, B 21%"}, {"frequency_cm-1": 524, "symmetry": "Au (∥ b)", "relative_intensity": 0, "raman_active": false, "kinetic_energy": "O 72%, B 28%"}, {"frequency_cm-1": 533, "symmetry": "Bg", "relative_intensity": null, "raman_active": true, "kinetic_energy": "O 74%, B 26%"}, {"frequency_cm-1": 541, "symmetry": "Au (∥ b)", "relative_intensity": 0, "raman_active": false, "kinetic_energy": "O 73%, B 27%"}, {"frequency_cm-1": 567, "symmetry": "Au (∥ b)", "relative_intensity": 0, "raman_active": false, "kinetic_energy": "O 76%, B 24%"}, {"frequency_cm-1": 573, "symmetry": "Bu (⊥ b)", "relative_intensity": 2, "raman_active": false, "kinetic_energy": "O 83%, B 17%"}, {"frequency_cm-1": 578, "symmetry": "Bg", "relative_intensity": null, "raman_active": true, "kinetic_energy": "O 81%, B 18%"}, {"frequency_cm-1": 580, "symmetry": "Ag", "relative_intensity": null, "raman_active": true, "kinetic_energy": "O 84%, B 16%"}, {"frequency_cm-1": 586, "symmetry": "Bu (⊥ b)", "relative_intensity": 0, "raman_active": false, "kinetic_energy": "O 84%, B 15%"}, {"frequency_cm-1": 590, "symmetry": "Au (∥ b)", "relative_intensity": 0, "raman_active": false, "kinetic_energy": "O 75%, B 25%"}, {"frequency_cm-1": 597, "symmetry": "Ag", "relative_intensity": null, "raman_active": true, "kinetic_energy": "O 62%, B 38%"}, {"frequency_cm-1": 598, "symmetry": "Bg", "relative_intensity": null, "raman_active": true, "kinetic_energy": "O 73%, B 27%"}, {"frequency_cm-1": 603, "symmetry": "Bu (⊥ b)", "relative_intensity": 8, "raman_active": false, "kinetic_energy": "O 69%, B 31%"}, {"frequency_cm-1": 606, "symmetry": "Ag", "relative_intensity": null, "raman_active": true, "kinetic_energy": "O 81%, B 19%"}, {"frequency_cm-1": 618, "symmetry": "Bg", "relative_intensity": null, "raman_active": true, "kinetic_energy": "O 57%, B 43%"}, {"frequency_cm-1": 622, "symmetry": "Au (∥ b)", "relative_intensity": 0, "raman_active": false, "kinetic_energy": "O 74%, B 26%"}, {"frequency_cm-1": 642, "symmetry": "Bu (⊥ b)", "relative_intensity": 7, "raman_active": false, "kinetic_energy": "O 72%, B 28%"}, {"frequency_cm-1": 643, "symmetry": "Ag", "relative_intensity": null, "raman_active": true, "kinetic_energy": "O 64%, B 36%"}, {"frequency_cm-1": 650, "symmetry": "Au (∥ b)", "relative_intensity": 2, "raman_active": false, "kinetic_energy": "O 58%, B 42%"}, {"frequency_cm-1": 651, "symmetry": "Bg", "relative_intensity": null, "raman_active": true, "kinetic_energy": "O 69%, B 30%"}, {"frequency_cm-1": 656, "symmetry": "Bu (⊥ b)", "relative_intensity": 10, "raman_active": false, "kinetic_energy": "B 63%, O 37%"}, {"frequency_cm-1": 664, "symmetry": "Au (∥ b)", "relative_intensity": 4, "raman_active": false, "kinetic_energy": "B 60%, O 40%"}, {"frequency_cm-1": 665, "symmetry": "Ag", "relative_intensity": null, "raman_active": true, "kinetic_energy": "B 54%, O 46%"}, {"frequency_cm-1": 675, "symmetry": "Bu (⊥ b)", "relative_intensity": 4, "raman_active": false, "kinetic_energy": "B 69%, O 31%"}, {"frequency_cm-1": 676, "symmetry": "Ag", "relative_intensity": null, "raman_active": true, "kinetic_energy": "B 51%, O 49%"}, {"frequency_cm-1": 677, "symmetry": "Bg", "relative_intensity": null, "raman_active": true, "kinetic_energy": "O 51%, B 49%"}, {"frequency_cm-1": 685, "symmetry": "Au (∥ b)", "relative_intensity": 1, "raman_active": false, "kinetic_energy": "O 53%, B 47%"}, {"frequency_cm-1": 688, "symmetry": "Bu (⊥ b)", "relative_intensity": 0, "raman_active": false, "kinetic_energy": "O 55%, B 45%"}, {"frequency_cm-1": 691, "symmetry": "Bg", "relative_intensity": null, "raman_active": true, "kinetic_energy": "B 66%, O 33%"}, {"frequency_cm-1": 700, "symmetry": "Au (∥ b)", "relative_intensity": 0, "raman_active": false, "kinetic_energy": "B 52%, O 48%"}, {"frequency_cm-1": 706, "symmetry": "Ag", "relative_intensity": null, "raman_active": true, "kinetic_energy": "B 61%, O 39%"}, {"frequency_cm-1": 708, "symmetry": "Bg", "relative_intensity": null, "raman_active": true, "kinetic_energy": "O 56%, B 44%"}, {"frequency_cm-1": 720, "symmetry": "Ag", "relative_intensity": null, "raman_active": true, "kinetic_energy": "O 60%, B 40%"}, {"frequency_cm-1": 727, "symmetry": "Bg", "relative_intensity": null, "raman_active": true, "kinetic_energy": "O 56%, B 44%"}, {"frequency_cm-1": 741, "symmetry": "Bu (⊥ b)", "relative_intensity": 1, "raman_active": false, "kinetic_energy": "O 52%, B 48%"}, {"frequency_cm-1": 741, "symmetry": "Au (∥ b)", "relative_intensity": 5, "raman_active": false, "kinetic_energy": "O 55%, B 45%"}, {"frequency_cm-1": 755, "symmetry": "Bu (⊥ b)", "relative_intensity": 0, "raman_active": false, "kinetic_energy": "O 88%"}, {"frequency_cm-1": 759, "symmetry": "Au (∥ b)", "relative_intensity": 1, "raman_active": false, "kinetic_energy": "O 89%"}, {"frequency_cm-1": 760, "symmetry": "Ag", "relative_intensity": null, "raman_active": true, "kinetic_energy": "O 78%, B 22%"}, {"frequency_cm-1": 771, "symmetry": "Bg", "relative_intensity": null, "raman_active": true, "kinetic_energy": "O 89%"}, {"frequency_cm-1": 788, "symmetry": "Ag", "relative_intensity": null, "raman_active": true, "kinetic_energy": "O 72%, B 28%"}, {"frequency_cm-1": 796, "symmetry": "Bg", "relative_intensity": null, "raman_active": true, "kinetic_energy": "O 76%, B 24%"}, {"frequency_cm-1": 802, "symmetry": "Au (∥ b)", "relative_intensity": 3, "raman_active": false, "kinetic_energy": "O 74%, B 26%"}, {"frequency_cm-1": 813, "symmetry": "Bu (⊥ b)", "relative_intensity": 7, "raman_active": false, "kinetic_energy": "O 70%, B 30%"}, {"frequency_cm-1": 831, "symmetry": "Au (∥ b)", "relative_intensity": 9, "raman_active": false, "kinetic_energy": "O 68%, B 32%"}, {"frequency_cm-1": 831, "symmetry": "Bu (⊥ b)", "relative_intensity": 0, "raman_active": false, "kinetic_energy": "O 67%, B 33%"}, {"frequency_cm-1": 858, "symmetry": "Bg", "relative_intensity": null, "raman_active": true, "kinetic_energy": "O 64%, B 36%"}, {"frequency_cm-1": 867, "symmetry": "Au (∥ b)", "relative_intensity": 38, "raman_active": false, "kinetic_energy": "B 60%, O 40%", "motion": "stretches B–O"}, {"frequency_cm-1": 873, "symmetry": "Ag", "relative_intensity": null, "raman_active": true, "kinetic_energy": "B 59%, O 41%", "motion": "stretches B–O"}, {"frequency_cm-1": 889, "symmetry": "Ag", "relative_intensity": null, "raman_active": true, "kinetic_energy": "B 53%, O 47%", "motion": "stretches B–O"}, {"frequency_cm-1": 890, "symmetry": "Bu (⊥ b)", "relative_intensity": 18, "raman_active": false, "kinetic_energy": "B 66%, O 34%", "motion": "stretches B–O"}, {"frequency_cm-1": 894, "symmetry": "Bg", "relative_intensity": null, "raman_active": true, "kinetic_energy": "B 58%, O 42%", "motion": "stretches B–O"}, {"frequency_cm-1": 915, "symmetry": "Bg", "relative_intensity": null, "raman_active": true, "kinetic_energy": "O 57%, B 43%", "motion": "stretches B–O"}, {"frequency_cm-1": 917, "symmetry": "Au (∥ b)", "relative_intensity": 12, "raman_active": false, "kinetic_energy": "B 51%, O 49%", "motion": "stretches B–O"}, {"frequency_cm-1": 918, "symmetry": "Ag", "relative_intensity": null, "raman_active": true, "kinetic_energy": "O 62%, B 38%", "motion": "stretches B–O"}, {"frequency_cm-1": 921, "symmetry": "Bu (⊥ b)", "relative_intensity": 15, "raman_active": false, "kinetic_energy": "B 57%, O 43%", "motion": "stretches B–O"}, {"frequency_cm-1": 929, "symmetry": "Au (∥ b)", "relative_intensity": 6, "raman_active": false, "kinetic_energy": "B 53%, O 47%", "motion": "stretches B–O"}, {"frequency_cm-1": 938, "symmetry": "Bg", "relative_intensity": null, "raman_active": true, "kinetic_energy": "B 53%, O 47%", "motion": "stretches B–O"}, {"frequency_cm-1": 948, "symmetry": "Ag", "relative_intensity": null, "raman_active": true, "kinetic_energy": "O 52%, B 48%", "motion": "stretches B–O"}, {"frequency_cm-1": 963, "symmetry": "Bu (⊥ b)", "relative_intensity": 100, "raman_active": false, "kinetic_energy": "B 69%, O 31%", "motion": "stretches B–O"}, {"frequency_cm-1": 970, "symmetry": "Bg", "relative_intensity": null, "raman_active": true, "kinetic_energy": "O 58%, B 42%", "motion": "stretches B–O"}, {"frequency_cm-1": 971, "symmetry": "Ag", "relative_intensity": null, "raman_active": true, "kinetic_energy": "B 69%, O 31%", "motion": "stretches B–O"}, {"frequency_cm-1": 974, "symmetry": "Au (∥ b)", "relative_intensity": 10, "raman_active": false, "kinetic_energy": "O 54%, B 46%", "motion": "stretches B–O"}, {"frequency_cm-1": 979, "symmetry": "Bu (⊥ b)", "relative_intensity": 38, "raman_active": false, "kinetic_energy": "O 63%, B 37%", "motion": "stretches B–O"}, {"frequency_cm-1": 988, "symmetry": "Ag", "relative_intensity": null, "raman_active": true, "kinetic_energy": "O 61%, B 39%", "motion": "stretches B–O"}, {"frequency_cm-1": 999, "symmetry": "Au (∥ b)", "relative_intensity": 3, "raman_active": false, "kinetic_energy": "O 51%, B 49%", "motion": "stretches B–O"}, {"frequency_cm-1": 1000, "symmetry": "Bu (⊥ b)", "relative_intensity": 16, "raman_active": false, "kinetic_energy": "O 65%, B 35%", "motion": "stretches B–O"}, {"frequency_cm-1": 1009, "symmetry": "Bg", "relative_intensity": null, "raman_active": true, "kinetic_energy": "B 58%, O 42%", "motion": "stretches B–O"}, {"frequency_cm-1": 1060, "symmetry": "Bu (⊥ b)", "relative_intensity": 8, "raman_active": false, "kinetic_energy": "B 50%, O 50%", "motion": "stretches B–O"}, {"frequency_cm-1": 1066, "symmetry": "Au (∥ b)", "relative_intensity": 17, "raman_active": false, "kinetic_energy": "B 60%, O 40%", "motion": "stretches B–O"}, {"frequency_cm-1": 1079, "symmetry": "Ag", "relative_intensity": null, "raman_active": true, "kinetic_energy": "O 65%, B 35%", "motion": "stretches B–O"}, {"frequency_cm-1": 1092, "symmetry": "Ag", "relative_intensity": null, "raman_active": true, "kinetic_energy": "O 55%, B 45%", "motion": "stretches B–O"}, {"frequency_cm-1": 1093, "symmetry": "Bg", "relative_intensity": null, "raman_active": true, "kinetic_energy": "O 63%, B 37%", "motion": "stretches B–O"}, {"frequency_cm-1": 1109, "symmetry": "Bg", "relative_intensity": null, "raman_active": true, "kinetic_energy": "B 71%, O 29%", "motion": "stretches B–O"}, {"frequency_cm-1": 1128, "symmetry": "Bu (⊥ b)", "relative_intensity": 13, "raman_active": false, "kinetic_energy": "O 56%, B 44%", "motion": "stretches B–O"}, {"frequency_cm-1": 1132, "symmetry": "Au (∥ b)", "relative_intensity": 10, "raman_active": false, "kinetic_energy": "O 56%, B 43%", "motion": "stretches B–O"}, {"frequency_cm-1": 1135, "symmetry": "Ag", "relative_intensity": null, "raman_active": true, "kinetic_energy": "B 56%, O 44%", "motion": "stretches B–O"}, {"frequency_cm-1": 1144, "symmetry": "Bu (⊥ b)", "relative_intensity": 18, "raman_active": false, "kinetic_energy": "O 51%, B 49%", "motion": "stretches B–O"}, {"frequency_cm-1": 1147, "symmetry": "Au (∥ b)", "relative_intensity": 1, "raman_active": false, "kinetic_energy": "O 53%, B 47%", "motion": "stretches B–O"}, {"frequency_cm-1": 1155, "symmetry": "Bg", "relative_intensity": null, "raman_active": true, "kinetic_energy": "O 51%, B 49%", "motion": "stretches B–O"}, {"frequency_cm-1": 1281, "symmetry": "Ag", "relative_intensity": null, "raman_active": true, "kinetic_energy": "B 64%, O 36%", "motion": "stretches B–O"}, {"frequency_cm-1": 1286, "symmetry": "Bg", "relative_intensity": null, "raman_active": true, "kinetic_energy": "B 64%, O 36%", "motion": "stretches B–O"}, {"frequency_cm-1": 1289, "symmetry": "Bu (⊥ b)", "relative_intensity": 42, "raman_active": false, "kinetic_energy": "B 67%, O 33%", "motion": "stretches B–O"}, {"frequency_cm-1": 1294, "symmetry": "Au (∥ b)", "relative_intensity": 2, "raman_active": false, "kinetic_energy": "B 66%, O 34%", "motion": "stretches B–O"}, {"frequency_cm-1": 1305, "symmetry": "Ag", "relative_intensity": null, "raman_active": true, "kinetic_energy": "B 72%, O 28%", "motion": "stretches B–O"}, {"frequency_cm-1": 1311, "symmetry": "Bu (⊥ b)", "relative_intensity": 58, "raman_active": false, "kinetic_energy": "B 69%, O 31%", "motion": "stretches B–O"}, {"frequency_cm-1": 1316, "symmetry": "Bg", "relative_intensity": null, "raman_active": true, "kinetic_energy": "B 76%, O 24%", "motion": "stretches B–O"}, {"frequency_cm-1": 1322, "symmetry": "Au (∥ b)", "relative_intensity": 60, "raman_active": false, "kinetic_energy": "B 74%, O 26%", "motion": "stretches B–O"}, {"frequency_cm-1": 1327, "symmetry": "Bg", "relative_intensity": null, "raman_active": true, "kinetic_energy": "B 71%, O 29%", "motion": "stretches B–O"}, {"frequency_cm-1": 1328, "symmetry": "Au (∥ b)", "relative_intensity": 8, "raman_active": false, "kinetic_energy": "B 72%, O 27%", "motion": "stretches B–O"}, {"frequency_cm-1": 1332, "symmetry": "Ag", "relative_intensity": null, "raman_active": true, "kinetic_energy": "B 74%, O 26%", "motion": "stretches B–O"}, {"frequency_cm-1": 1339, "symmetry": "Ag", "relative_intensity": null, "raman_active": true, "kinetic_energy": "B 75%, O 25%", "motion": "stretches B–O"}, {"frequency_cm-1": 1340, "symmetry": "Bu (⊥ b)", "relative_intensity": 51, "raman_active": false, "kinetic_energy": "B 74%, O 26%", "motion": "stretches B–O"}, {"frequency_cm-1": 1360, "symmetry": "Bu (⊥ b)", "relative_intensity": 20, "raman_active": false, "kinetic_energy": "B 75%, O 24%", "motion": "stretches B–O"}, {"frequency_cm-1": 1376, "symmetry": "Au (∥ b)", "relative_intensity": 6, "raman_active": false, "kinetic_energy": "B 75%, O 25%", "motion": "stretches B–O"}, {"frequency_cm-1": 1379, "symmetry": "Bg", "relative_intensity": null, "raman_active": true, "kinetic_energy": "B 69%, O 31%", "motion": "stretches B–O"}, {"frequency_cm-1": 1391, "symmetry": "Ag", "relative_intensity": null, "raman_active": true, "kinetic_energy": "B 73%, O 27%", "motion": "stretches B–O"}, {"frequency_cm-1": 1395, "symmetry": "Au (∥ b)", "relative_intensity": 2, "raman_active": false, "kinetic_energy": "B 70%, O 30%", "motion": "stretches B–O"}, {"frequency_cm-1": 1400, "symmetry": "Bu (⊥ b)", "relative_intensity": 10, "raman_active": false, "kinetic_energy": "B 75%, O 25%", "motion": "stretches B–O"}, {"frequency_cm-1": 1402, "symmetry": "Bg", "relative_intensity": null, "raman_active": true, "kinetic_energy": "B 74%, O 26%", "motion": "stretches B–O"}, {"frequency_cm-1": 1418, "symmetry": "Au (∥ b)", "relative_intensity": 15, "raman_active": false, "kinetic_energy": "B 69%, O 31%", "motion": "stretches B–O"}, {"frequency_cm-1": 1428, "symmetry": "Ag", "relative_intensity": null, "raman_active": true, "kinetic_energy": "B 71%, O 29%", "motion": "stretches B–O"}, {"frequency_cm-1": 1437, "symmetry": "Bu (⊥ b)", "relative_intensity": 18, "raman_active": false, "kinetic_energy": "B 69%, O 31%", "motion": "stretches B–O"}, {"frequency_cm-1": 1453, "symmetry": "Bg", "relative_intensity": null, "raman_active": true, "kinetic_energy": "B 68%, O 32%", "motion": "stretches B–O"}]}, "structure": {"cell": {"a": 6.45, "b": 11.719, "c": 8.182, "beta": 105.12}, "sites": [["La", "4e", 0.2494, 0.1742, 0.3582], ["B", "4e", 0.1457, 0.0351, 0.7447], ["B", "4e", 0.1886, 0.6299, 0.9083], ["B", "4e", 0.2262, 0.7482, 0.1695], ["B", "4e", 0.2889, 0.0539, 0.0446], ["B", "4e", 0.4821, 0.5983, 0.7738], ["O", "4e", 0.0674, 0.5254, 0.8386], ["O", "4e", 0.1115, 0.7222, 0.7823], ["O", "4e", 0.1379, 0.6601, 0.0659], ["O", "4e", 0.2194, 0.5137, 0.4025], ["O", "4e", 0.2402, 0.1663, 0.0466], ["O", "4e", 0.2792, 0.0999, 0.6758], ["O", "4e", 0.4011, 0.0095, 0.1973], ["O", "4e", 0.4127, 0.699, 0.6629], ["O", "4e", 0.4161, 0.6127, 0.9302]], "relaxed_in": "r²SCAN", "starting_structure": "a measured one from the Crystallography Open Database"}, "ground_state": {"method": "r²SCAN", "program": "dft", "energy_above_hull_meV_per_atom": 0, "magnetic_order": "none"}, "notes_on_the_results": {"notes": ["The Born charges, as means over directions and each element's atoms, are 4.18 for La, 2.36 for B and −1.77 for O. A line's dipole needn't follow from the mean Born charges, since their principal values run from 0.80 to 3.09 for B and from −3.01 to −0.87 for O."]}, "run_times": {"this_property": ["r²SCAN DFPT Γ-point phonons, permittivity and Born charges with their ground state (60 atoms, 20 k-points, further k-points of its own for the field's response): 4.7 min on 16 vCPUs (Intel Xeon)."]}}